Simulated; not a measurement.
{"formula": "YRh6Ga5", "space_group": "Cmmm", "property": "Bader charges", "method": {"name": "r²SCAN, with Bader's analysis of the density", "program": "our DFT code", "known_error": "In our tests on over 100 crystals, our DFT code's and VASP's mean charges of an element differed by 0.01 e in the median, and by about 0.3 e at most, in perchlorates, where our DFT code's match a calculation with all the electrons."}, "notes": ["Sites are numbered by element in the order of the structure's list, and are given only where an element's atoms differ by 0.05 e or more.", "A Bader charge is not an oxidation state: in a salt it's usually smaller, and in an alloy it also counts how the atoms share the space.", "Our own script averages the atoms' charges, and gives any maximum of the density on a bond between two like atoms of a non-metal or metalloid to those atoms.", "Electrons between the atoms, as in an electride, count as an atom's unless the density has a maximum there."], "structure": {"cell": {"a": 4.285, "b": 12.877, "c": 6.305}, "sites": [["Y", "2a", 0, 0, 0], ["Rh", "4l", 0, 0.5, 0.2732], ["Rh", "8n", 0, 0.1732, 0.2603], ["Ga", "2d", 0, 0, 0.5], ["Ga", "4i", 0, 0.3313, 0], ["Ga", "4j", 0, 0.3347, 0.5]], "relaxed_in": "r²SCAN", "starting_structure": "a calculated one from the Alexandria database"}, "values": {"mean_charges_e": {"Y": 1.6, "Rh": -0.72, "Ga": 0.55}, "charges_of_unlike_sites_e": {"Rh1": -0.78, "Rh2": -0.69, "Ga1": 0.55, "Ga2": 0.44, "Ga3": 0.66}, "mean_basin_volumes_Å3": {"Y": 12.3, "Rh": 17.2, "Ga": 11.7}}, "ground_state": {"method": "r²SCAN", "program": "our DFT code", "energy_above_hull_meV_per_atom": 26, "magnetic_order": "none"}, "run_times": {"this_property": ["Our DFT code, r²SCAN single point with Bader charges (12 atoms, 480 k-points): 38 s on 4 vCPUs (AMD EPYC)."]}}